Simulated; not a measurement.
{"material": "amorphous SiO₂/largely crystalline HfO₂ with an oxide layer of 50% Rb and 50% Sr, at 10.9×10¹⁴ cations/cm²", "family": "thinner and thicker dipole layers between amorphous silica and largely crystalline hafnia", "design": {"dopant": "Rb", "codopant": "Sr", "share": 50, "cations": 12}, "added_cations_1e14_per_cm2": {"Rb": 5.44, "Sr": 5.44}, "method": "Learned potentials made this structure. NEP89 quenched the two films, and PET-MAD relaxed them, and then, with every mass set to 25 u, melted the middle of the stack at 5000 K, held it at 3200 K for 4.5 ps, cooled it to 1400 K in 9 ps and then to 100 K, and relaxed it. r²SCAN at 500 eV (PAW, Γ point, dipole correction) then relaxed it for up to 12 steps, towards 0.12 eV/Å. Atoms tagged 0 stayed where the potentials put them, and those tagged 2 moved as one body. The undoped stacks' and crystalline oxides' values were calculated beforehand in the DFT code, with the same PAW files. A threshold shift is the vacuum step of a blank, which is the same stack with a layer of HfO₂, less this stack's. The blank's layer has as many cations as this one. What HSE06 adds to the blank is taken from a blank with eight. No cell was tested for whether bonds still join the silica to the hafnia.", "check_against_measurements": "At this dose the method failed its check. With La, Al and Y, mean shifts from the blank were 0.37 V off, where predicting no shift gives 0.29, though the three came out in the measured order. From the stack with no layer, which wasn't the check's zero, they were 0.20 V off. The measured values were interpolated or scaled from other doses, and the other elements and quantities are unchecked at this one. No measured shift was compared for Rb. Measured with Sr alone, in other stacks: the most negative of five caps of unknown dose (Kirsch et al., Applied Physics Letters, 2008), whose shifts were 0.25 to 0.6 V in size (Sivasubramani et al., VLSI Symposium 2007).", "limits": "There is no silicon channel, gate metal or fixed charge, and the layer was put at the interface by hand. The potentials have no explicit long-range electrostatics. PET-MAD's energies favour large dipoles more than r²SCAN's do, so it probably exaggerates differences between layers. The slab's free faces can set its gap. The melt's height is fixed by an assumed volume for each oxide, which the added thickness mostly repeats.", "note": "This is one small glass. Its step scatters from glass to glass by 0.6 to 1.2 V, depending on the layer, so only the mean of many is a prediction. A state's shares are as the DFT code divides it among the atoms, and another division would give other shares.", "zero_of_the_shifts": "The blank only adds HfO₂ to HfO₂, which should shift nothing, yet its vacuum step lies 0.41 ± 0.05 V from that of the stack with no layer, for an unknown cause. So the zero of these shifts is unsure by about that much, and those from the blank were mostly more negative than the measured ones.", "threshold_shift_of_all_cells_V": {"mean": -2.36, "standard_error": 0.113, "cells": 120, "mean_from_the_stack_with_no_layer": -1.944}, "r2SCAN": {"vacuum_step_hafnia_less_silica_eV": 2.113, "slab_gap_eV": 1.711, "highest_filled_state_shares": {"O": 0.93, "Si": 0.0, "Hf": 0.04, "Sr": 0.01, "Rb": 0.02}, "lowest_empty_state_shares": {"O": 0.6, "Si": 0.37, "Hf": 0.0, "Sr": 0.0, "Rb": 0.03}, "threshold_shift_V": -3.459, "largest_force_left_eV_per_angstrom": 0.096, "dopants": {"Rb": {"effective_coordination_number": 4.88, "oxygen_bond_angstrom": 2.878, "share_of_its_oxygens_on_Si": 0.67, "share_of_its_oxygens_on_Hf": 0.3}, "Sr": {"effective_coordination_number": 4.94, "oxygen_bond_angstrom": 2.503, "share_of_its_oxygens_on_Si": 0.26, "share_of_its_oxygens_on_Hf": 0.63}}, "Si_O_Si_bridges": 46, "oxygens_on_one_Si": 5, "O_O_bonds": 0}, "HSE06_on_that_structure": {"vacuum_step_hafnia_less_silica_eV": 2.04, "slab_gap_eV": 2.625}, "structure_from_the_learned_potentials": {"cell_angstrom": [10.5, 10.5, 31.0], "elements": "O Si Si Si O O O Si O O O O O O O Si O O Si Si O O Si O O Si O O Si O Si O Si O Si O O O Si O O O O O Si Si O O O Si O O O O Si O O Si O O O O O Si O Si O Si Si Si O O O O Hf O O O Hf Hf O Hf O Hf Hf O O Hf O O O O Hf O O O O Hf Hf O O O Hf O O Hf O O O O Hf O Hf Hf O O Hf Hf Hf O O O O O O O O O Hf O O Hf Hf Hf Hf O O O O Hf O O O O O Sr Sr O O Rb Rb O O Rb Sr O Sr O Rb O Sr O Rb Rb Sr", "tags": "000101011001010100111011011100010111100000010000100101010111101011000101121212111112222212121112122222221121222112121211212212111121221211222111111111111111111111111", "positions_angstrom": [[7.743, 0.365, 5.816], [9.655, 6.299, 8.435], [7.18, 1.645, 6.691], [9.03, 6.993, 11.368], [1.966, 5.513, 6.018], [2.422, 3.42, 9.899], [10.245, 7.582, 7.65], [2.762, 9.747, 10.506], [2.876, 0.898, 10.607], [6.762, 8.245, 5.622], [7.498, 1.3, 8.269], [0.616, 8.999, 13.679], [8.402, 5.485, 7.784], [4.99, 7.323, 12.456], [0.429, 5.288, 8.356], [10.072, 10.259, 13.867], [3.124, 0.401, 7.042], [3.268, 7.054, 7.78], [1.129, 7.981, 12.345], [3.63, 4.123, 13.715], [3.971, 4.901, 12.239], [9.973, 4.476, 6.065], [3.942, 6.389, 11.57], [4.5, 6.317, 10.002], [5.882, 6.712, 7.609], [10.132, 5.487, 13.644], [7.78, 7.998, 11.516], [7.385, 10.323, 10.376], [1.796, 0.036, 7.912], [5.55, 1.588, 6.492], [4.544, 6.226, 8.367], [1.665, 9.392, 11.578], [3.195, 3.532, 8.459], [9.022, 6.324, 9.902], [0.856, 2.607, 12.924], [0.357, 1.257, 13.719], [0.819, 6.57, 13.356], [1.057, 1.199, 8.807], [6.973, 10.341, 8.818], [4.412, 6.795, 5.482], [4.245, 4.676, 7.985], [9.366, 8.758, 5.63], [4.045, 2.17, 8.568], [2.389, 2.993, 13.297], [7.913, 9.271, 6.211], [8.308, 4.665, 6.387], [7.144, 5.593, 5.583], [2.264, 9.379, 8.958], [9.536, 5.479, 15.093], [2.872, 6.86, 6.203], [5.365, 10.351, 8.46], [2.509, 7.118, 11.72], [7.734, 9.245, 7.859], [4.268, 9.309, 10.952], [6.051, 6.814, 5.997], [0.657, 2.206, 11.318], [7.751, 3.126, 6.361], [7.651, 9.573, 11.832], [9.404, 10.162, 15.317], [4.868, 3.197, 14.115], [10.362, 7.836, 11.339], [1.903, 3.441, 7.447], [8.929, 5.852, 12.499], [0.908, 4.65, 6.924], [10.452, 3.918, 13.146], [4.779, 8.973, 12.502], [0.64, 10.018, 6.941], [0.274, 8.526, 6.45], [4.538, 0.976, 7.61], [1.736, 1.937, 10.144], [1.712, 7.989, 5.812], [8.891, 10.219, 12.645], [8.186, 4.034, 17.778], [2.207, 5.777, 23.696], [9.797, 2.159, 21.36], [10.18, 2.282, 23.49], [0.659, 2.163, 19.816], [2.208, 9.278, 23.699], [4.928, 2.549, 21.278], [4.97, 5.915, 21.216], [8.683, 0.48, 21.688], [10.079, 5.744, 21.348], [3.207, 1.93, 20.385], [3.674, 9.276, 25.097], [6.338, 0.533, 23.995], [7.453, 2.284, 23.698], [4.926, 5.782, 23.513], [6.338, 7.531, 23.995], [6.577, 0.235, 17.866], [4.969, 0.53, 25.47], [6.414, 5.801, 19.732], [7.784, 4.033, 25.514], [9.865, 9.331, 21.366], [6.074, 4.13, 21.887], [9.001, 5.764, 19.619], [7.451, 9.283, 23.7], [1.186, 5.81, 20.034], [3.674, 2.276, 25.097], [8.93, 2.281, 25.078], [10.223, 7.532, 25.444], [7.782, 0.534, 25.512], [10.179, 5.78, 23.49], [3.672, 5.776, 25.095], [4.925, 9.282, 23.514], [0.834, 7.524, 21.92], [1.902, 0.471, 19.877], [2.526, 7.526, 25.513], [8.873, 7.544, 21.342], [2.526, 4.026, 25.513], [4.969, 7.528, 25.47], [1.094, 0.526, 23.978], [3.74, 4.308, 20.894], [2.225, 7.579, 20.39], [1.094, 4.026, 23.975], [6.066, 2.548, 19.67], [2.525, 0.526, 25.518], [7.657, 4.038, 19.621], [8.93, 5.78, 25.077], [1.979, 3.772, 20.031], [1.763, 7.415, 17.161], [10.224, 4.028, 25.446], [8.452, 7.629, 17.73], [10.221, 0.531, 25.445], [4.969, 4.03, 25.471], [6.18, 7.497, 21.904], [4.926, 2.283, 23.514], [5.793, 0.546, 21.566], [6.126, 8.943, 19.788], [4.954, 9.071, 21.439], [3.605, 7.473, 21.859], [2.208, 2.275, 23.699], [7.757, 7.492, 19.6], [1.093, 7.527, 23.975], [8.929, 9.281, 25.078], [7.223, 0.481, 19.74], [7.452, 5.782, 23.698], [3.875, 6.784, 19.5], [8.86, 3.981, 21.361], [7.784, 7.531, 25.512], [6.338, 4.032, 23.996], [10.179, 9.281, 23.49], [8.55, 2.029, 19.658], [0.818, 0.468, 21.793], [0.85, 3.967, 21.824], [3.346, 9.53, 20.294], [2.884, 7.599, 14.963], [3.502, 5.698, 17.404], [6.265, 9.724, 12.662], [3.243, 5.184, 14.841], [3.056, 1.081, 15.309], [10.204, 2.18, 17.258], [1.916, 4.051, 18.109], [0.813, 9.105, 19.868], [8.957, 3.328, 10.052], [4.301, 9.163, 18.047], [5.015, 7.809, 16.257], [7.181, 9.021, 16.272], [8.682, 9.513, 19.604], [5.138, 1.918, 11.727], [3.847, 9.476, 13.657], [0.124, 9.089, 17.509], [2.032, 0.221, 17.932], [6.595, 5.767, 14.53], [6.468, 2.534, 16.434], [10.128, 5.654, 17.466]]}, "structure_after_r2SCAN": {"cell_angstrom": [10.5, 10.5, 31.0], "elements": "O Si Si Si O O O Si O O O O O O O Si O O Si Si O O Si O O Si O O Si O Si O Si O Si O O O Si O O O O O Si Si O O O Si O O O O Si O O Si O O O O O Si O Si O Si Si Si O O O O Hf O O O Hf Hf O Hf O Hf Hf O O Hf O O O O Hf O O O O Hf Hf O O O Hf O O Hf O O O O Hf O Hf Hf O O Hf Hf Hf O O O O O O O O O Hf O O Hf Hf Hf Hf O O O O Hf O O O O O Sr Sr O O Rb Rb O O Rb Sr O Sr O Rb O Sr O Rb Rb Sr", "tags": "000101011001010100111011011100010111100000010000100101010111101011000101121212111112222212121112122222221121222112121211212212111121221211222111111111111111111111111", "positions_angstrom": [[7.743, 0.365, 5.816], [9.655, 6.299, 8.435], [7.18, 1.645, 6.691], [9.062, 6.993, 11.337], [1.966, 5.513, 6.018], [2.408, 3.421, 9.884], [10.245, 7.582, 7.65], [2.782, 9.764, 10.506], [2.872, 0.914, 10.582], [6.762, 8.245, 5.622], [7.498, 1.3, 8.269], [0.578, 8.917, 13.589], [8.402, 5.485, 7.784], [4.97, 7.312, 12.421], [0.429, 5.288, 8.356], [10.054, 10.186, 13.776], [3.124, 0.401, 7.042], [3.268, 7.054, 7.78], [1.147, 7.96, 12.251], [3.576, 4.059, 13.59], [3.931, 4.872, 12.134], [9.973, 4.476, 6.065], [3.947, 6.377, 11.537], [4.55, 6.321, 9.978], [5.882, 6.712, 7.609], [10.215, 5.443, 13.55], [7.805, 7.97, 11.529], [7.344, 10.285, 10.369], [1.796, 0.036, 7.912], [5.55, 1.588, 6.492], [4.544, 6.226, 8.367], [1.671, 9.412, 11.557], [3.195, 3.532, 8.459], [8.965, 6.344, 9.864], [0.856, 2.525, 12.854], [0.337, 1.191, 13.66], [0.879, 6.517, 13.186], [1.057, 1.199, 8.807], [6.973, 10.341, 8.818], [4.412, 6.795, 5.482], [4.245, 4.676, 7.985], [9.366, 8.758, 5.63], [4.045, 2.17, 8.568], [2.413, 2.866, 13.097], [7.913, 9.271, 6.211], [8.308, 4.665, 6.387], [7.144, 5.593, 5.583], [2.264, 9.379, 8.958], [9.67, 5.48, 15.005], [2.872, 6.86, 6.203], [5.365, 10.351, 8.46], [2.535, 7.153, 11.583], [7.734, 9.245, 7.859], [4.29, 9.351, 10.961], [6.051, 6.814, 5.997], [0.584, 2.161, 11.252], [7.751, 3.126, 6.361], [7.64, 9.541, 11.819], [9.328, 10.022, 15.177], [4.834, 3.201, 14.047], [10.399, 7.821, 11.207], [1.903, 3.441, 7.447], [9.01, 5.796, 12.405], [0.908, 4.65, 6.924], [10.474, 3.853, 13.086], [4.772, 8.947, 12.517], [0.64, 10.018, 6.941], [0.274, 8.526, 6.45], [4.538, 0.976, 7.61], [1.716, 1.94, 10.131], [1.712, 7.989, 5.812], [8.908, 10.227, 12.53], [7.988, 3.612, 17.416], [2.146, 5.32, 23.3], [9.733, 1.716, 20.986], [10.119, 1.825, 23.093], [0.579, 1.727, 19.41], [2.147, 8.821, 23.302], [4.852, 2.098, 20.908], [4.894, 5.47, 20.854], [8.597, 0.025, 21.292], [10.032, 5.298, 20.971], [3.144, 1.482, 19.974], [3.613, 8.82, 24.7], [6.277, 0.077, 23.598], [7.392, 1.828, 23.3], [4.864, 5.326, 23.116], [6.277, 7.075, 23.598], [6.501, -0.185, 17.54], [4.908, 0.074, 25.072], [6.326, 5.355, 19.321], [7.723, 3.577, 25.117], [9.792, 8.874, 20.992], [6.031, 3.676, 21.46], [8.93, 5.314, 19.255], [7.39, 8.826, 23.303], [1.129, 5.346, 19.613], [3.612, 1.819, 24.7], [8.869, 1.825, 24.681], [10.162, 7.075, 25.047], [7.721, 0.078, 25.116], [10.118, 5.324, 23.093], [3.611, 5.32, 24.698], [4.864, 8.825, 23.117], [0.773, 7.067, 21.504], [1.812, 0.032, 19.516], [2.464, 7.069, 25.116], [8.804, 7.096, 20.96], [2.465, 3.57, 25.116], [4.908, 7.071, 25.073], [1.033, 0.07, 23.581], [3.681, 3.855, 20.498], [2.155, 7.148, 19.976], [1.032, 3.57, 23.578], [5.971, 2.099, 19.29], [2.464, 0.07, 25.121], [7.563, 3.607, 19.313], [8.869, 5.324, 24.68], [1.936, 3.296, 19.652], [1.793, 7.051, 17.071], [10.163, 3.572, 25.049], [8.299, 7.174, 17.355], [10.16, 0.075, 25.048], [4.908, 3.574, 25.074], [6.113, 7.039, 21.493], [4.865, 1.827, 23.117], [5.721, 0.098, 21.175], [6.068, 8.523, 19.435], [4.861, 8.606, 21.073], [3.514, 7.021, 21.485], [2.147, 1.819, 23.302], [7.659, 7.042, 19.246], [1.032, 7.071, 23.578], [8.868, 8.824, 24.68], [7.161, 0.026, 19.44], [7.391, 5.325, 23.301], [3.875, 6.399, 19.164], [8.812, 3.545, 21.007], [7.722, 7.074, 25.115], [6.277, 3.576, 23.599], [10.118, 8.825, 23.093], [8.458, 1.609, 19.311], [0.739, 0.032, 21.391], [0.805, 3.513, 21.416], [3.257, 9.105, 19.941], [2.871, 7.449, 14.883], [3.552, 5.302, 17.132], [6.276, 9.672, 12.681], [2.96, 5.044, 14.661], [2.806, 1.146, 15.422], [9.899, 1.739, 16.944], [1.95, 3.576, 17.705], [0.733, 8.669, 19.496], [8.728, 3.503, 10.612], [4.272, 8.794, 17.748], [4.999, 7.412, 16.001], [7.116, 8.702, 15.947], [8.623, 9.066, 19.208], [5.124, 1.795, 11.837], [3.84, 9.463, 13.662], [0.003, 8.668, 17.213], [1.945, -0.228, 17.565], [6.958, 5.284, 15.484], [5.926, 2.14, 16.515], [10.336, 5.224, 17.313]]}, "run_times": ["melt and quench of 2 cells with the learned potential PET-MAD, 64 runs (165 atoms): 2,137 to 5,387 s each on 4 vCPUs (AMD EPYC, Intel Xeon).", "r²SCAN relaxation, 121 runs (165 atoms): 129 to 1,321 s each on 16 vCPUs (AMD EPYC, Intel Xeon).", "HSE06 single point, 4 runs (165 atoms): 450 to 978 s each on 16 vCPUs (AMD EPYC, Intel Xeon)."]}